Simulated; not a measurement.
{"what": "the Al 2p, In 3d and O 1s XPS lines at a defect", "defect": "a vacancy of O", "place": "2.0 Å into the amorphous Al₂O₃ from interface 1, amorphous InGaZnO₄ under amorphous Al₂O₃", "stack": "amorphous Al₂O₃ on amorphous InGaZnO₄", "series": ["XPS lines: the O vacancy in a stack of amorphous Al₂O₃ on amorphous InGaZnO₄, by its depth at interface 1, amorphous InGaZnO₄ under amorphous Al₂O₃"], "model": "The clean cell has 270 atoms and is 11.0 × 11.0 Å in the plane. It repeats 14 Å of amorphous InGaZnO₄ and 11 Å of amorphous Al₂O₃, with no vacuum. The periodic stack has 14 Å of amorphous InGaZnO₄ and 11 Å of amorphous Al₂O₃, with two abrupt interfaces and no hydrogen. Both glasses were melted and quenched together, with walls to keep their cations from mixing, on the learned potential NEP89, and then annealed on the learned potential PET-MAD, while a restraint kept the layers from polarising along the normal. This one was chosen from 8 that r²SCAN relaxed, by their energies, gaps, built-in fields and odd coordinations. r²SCAN aged it by keeping whichever of 630 local disturbances lowered it, and relaxed its atoms and its period at a fixed area. The disorder of so small a cell leaves a built-in field of about 0.4 V/nm in the amorphous InGaZnO₄, in r²SCAN. It is one model of many possible local structures.", "method": "XPS binding energies by ΔSCF in VASP 6.6.1, with plane waves to 420 eV and PAW potentials, in the screened hybrid HSE06, the meta-GGA r²SCAN and the GGA PBEsol, each self-consistent. A binding energy is the total energy with one core electron taken from one atom, less the ground state's, with the atoms held. The valence electrons relax about the hole. The hole is spherical and has no spin, and the other core electrons are frozen, so there are no multiplets, spin–orbit splittings, satellites or widths. The structures were relaxed beforehand in our DFT code's HSE06. The runs have the one k-point (¼, ¼, ¼). The electron leaves the cell, and the hole's periodic images are removed by this study's own solution of Komsa and Pasquarello's model, with the layers' calculated optical permittivities. That leaves a lone hole at its nearest interface, with the thick layer on each side going on for ever, and with any layer of under 8.5 Å between them as it is. No layer has free carriers. The defect has the lowest form that a search found near its site, from starts that were built by rule or proposed by learned potentials. It's named as it was built, and its bonds show what it became. Only a few of the added and near atoms have a hole. Most near ones were picked for a bond to an added atom or for the largest change of their potential in our DFT code, so they aren't typical. Each charge has the spin that a search for lower electronic states found in our DFT code, and keeps it with the hole. Of the charges that stayed at the defect, those given are up to three that HSE06 has lowest as the Fermi level crosses the upper half of the gap of amorphous InGaZnO₄, with the one at its top, and the neutral one of a bare O vacancy. None under −4 was tried, and those over +4 only for some impurities and added protons. The defect's own images are removed by that model too, with static permittivities, and its cell is lined up with the clean stack at the far atoms. The PAW files are Al_GW, Ga_d, In_d, O and Zn. VASP's warning from BRMIX comes once, as a charged cell's run starts from neutral atoms' densities, and is harmless there. Where mixing didn't settle, a run went on by direct minimisation, and any error from FEXCP is that first try's.", "known_errors": "Against measurements, this study's HSE06 values (r²SCAN's at metals) were off on average by 0.32 eV (28.4%) in 55 shifts of atoms at interfaces or defects (with the right sign in 50 of the 51 of 0.3 eV or more), 0.33 eV (12.1%) in 16 shifts between layers (with the right sign in 16 of the 16 of 0.3 eV or more) and 0.42 eV (42% of a typical shift of 1 eV) in 38 lines counted from another element's or from a metal's Fermi level. Our marks are 25% with nine right signs in ten for each of the first two groups, and 0.5 eV for the third. By those, the first misses. Without GeO₂'s values, whose miss led us to change Ge's PAW file, the first group was 0.29 eV (26.6%) off, and the first misses. 49 more measured values have no calculated one. A measured peak's assignment to a bonding is itself often inferred, and some were measured on another shell, as Ga's and Ge's 3d. Of the shifts in the first two groups, In's 2 were 0.20 eV (41%) off, too small; O's 12 were 0.50 eV (32.1%) off. As a test of the frozen core, HSE06's shifts between gas molecules were set against all-electron ΔSCF in PySCF: Al 2p was, on average over 2 shifts, 0.15 eV (12%) off; In 3d was, in one shift, within 0.01 eV (1%); O 1s was, on average over 15 shifts, 0.02 eV (1%) off. In r²SCAN, a cell of twice the area moved six shifts in three clean stacks by up to 0.04 eV (4% of a shift of 1 eV), and a 4 × 4 mesh of k-points by up to 0.01. A shift between two layers includes this model's interface dipole. Its error can only be judged from the band offsets, which have the functional's own error too. In our DFT code's HSE06 its barrier for holes from amorphous InGaZnO₄ into amorphous Al₂O₃, as a mean over its interfaces, is 1.21 eV (127%) under one laboratory's measurement, and has the opposite sign, so which side's band edge is the higher is probably wrong here. Over this study's defects the size checks average 0.02, 0.03 and 0.07 eV at charges 0, ±1 and ±2 (about 9, 3 and 6% of the initial-state changes), though far-reaching forms have none. At ±3 and ±4, where few have one, the correction for the defect's images averages 0.4 eV (25%). No higher charge has one, so those are the least sure. ", "notes": ["With the defect in charge +2, 8 bonds beyond the defect's own atoms have formed or broken, so the changes include a rearrangement of the stack.", "With the defect in charge 0, 8 bonds beyond the defect's own atoms have formed or broken, so the changes include a rearrangement of the stack."], "conventions": "A shift is positive where the binding energy is higher, and counts from a layer's mean line in the clean stack: Al 2p and O 1s from that of the amorphous Al₂O₃ and In 3d and O 1s from that of the amorphous InGaZnO₄. A mean line is that of the layer's regular inner atoms, with their mean initial state and the mean screening of up to three of them. A shift's initial-state part is that of the core's Kohn–Sham level in the ground state, and its final-state part is the rest, which comes from how the hole is screened. Where both layers have an element, each atom's shift counts from the layer in which it lies. No shift between the two layers is given, since this model's interface dipole is probably far from a real stack's. Each binding energy is calculated as a difference from the same line in a gas, and put on an absolute scale by the measured Al 2p at 79.33 eV in Al(C₅H₇O₂)₃ (as given in Schaaf, Lawrence Berkeley Laboratory preprint LBL-4176, 1975, on an old scale that is probably about 0.2 eV low) and O 1s at 539.9 eV in H₂O (as given in Huang, J. Chem. Theory Comput., 20, 7990, 2024). A shift uses no measured value. The valence edge of amorphous InGaZnO₄ is its bulk's, at the layer's middle in the clean stack, in each functional's own bands, and a crystal's includes spin–orbit coupling. Its distance from this cell's last filled level is our DFT code's, with r²SCAN's for PBEsol. A measurement from the Fermi level is higher by that level's height over the edge. An IAO charge is an atom's charge in our DFT code's intrinsic atomic orbitals, in HSE06, without the hole. Atoms keep their numbers in the clean stack. A depth counts from the plane that divides two layers, which an interface's own atoms can lie on either side of. Interface 1 is amorphous InGaZnO₄ under amorphous Al₂O₃. Interface 2 is amorphous InGaZnO₄ over amorphous Al₂O₃. Added atoms follow the last. A change is an atom's binding energy with the defect, less its own in the clean stack. Places in Å count from the defect's centre, with z across the layers. In the model of the images the defect is three Gaussian charges of either sign, at that centre and 4 Å above and below it, which add up to its own and are fitted to the far atoms' levels. A size check is what a cell of twice the area, relaxed again, would add to a line's initial-state part, going by the potential at that atom in our DFT code's HSE06. The values don't include it.", "mean_lines_of_the_clean_stack": [{"line": "In 3d", "layer": "amorphous InGaZnO₄", "inner_atoms": 13, "of_which_a_hole_counts_in_the_mean": 3, "shift_eV": "the zero", "In 3d binding energy from the valence edge of amorphous InGaZnO₄, less that of gaseous InCl₃ from the vacuum, eV": {"HSE06": -11.09, "r²SCAN": -10.32, "PBEsol": -10.08}, "standard_deviation_of_their_initial_state_shifts_in_PBEsol_eV": 0.17, "slope_of_the_layer's_initial_state_shifts_along_z_in_PBEsol_eV_per_nm": -0.08, "part of the line that is screening by the other layers, in the continuum model, eV": 0.02}, {"line": "O 1s", "layer": "amorphous InGaZnO₄", "inner_atoms": 45, "of_which_a_hole_counts_in_the_mean": 3, "shift_eV": "the zero", "O 1s binding energy from the valence edge of amorphous InGaZnO₄, eV": {"HSE06": 527.74, "r²SCAN": 528.57, "PBEsol": 528.93}, "standard_deviation_of_their_initial_state_shifts_in_PBEsol_eV": 0.34, "slope_of_the_layer's_initial_state_shifts_along_z_in_PBEsol_eV_per_nm": -0.08, "part of the line that is screening by the other layers, in the continuum model, eV": 0.02}, {"line": "Al 2p", "layer": "amorphous Al₂O₃", "inner_atoms": 25, "of_which_a_hole_counts_in_the_mean": 3, "shift_eV": "the zero", "Al 2p binding energy on a scale that puts the mean O 1s line of the amorphous Al₂O₃ at 531 eV, eV": {"HSE06": 74.56, "r²SCAN": 74.51, "PBEsol": 74.42}, "standard_deviation_of_their_initial_state_shifts_in_PBEsol_eV": 0.38, "slope_of_the_layer's_initial_state_shifts_along_z_in_PBEsol_eV_per_nm": 0.22, "part of the line that is screening by the other layers, in the continuum model, eV": -0.04}, {"line": "O 1s", "layer": "amorphous Al₂O₃", "inner_atoms": 40, "of_which_a_hole_counts_in_the_mean": 3, "shift_eV": "the zero", "standard_deviation_of_their_initial_state_shifts_in_PBEsol_eV": 0.42, "slope_of_the_layer's_initial_state_shifts_along_z_in_PBEsol_eV_per_nm": 0.22, "part of the line that is screening by the other layers, in the continuum model, eV": -0.05}], "the_same_atoms_in_the_clean_stack": [{"atom": "Al178", "place": "1.5 Å into the amorphous Al₂O₃ from interface 1", "bonds_angstrom": {"O262": 1.754, "O264": 1.765, "O122": 1.77, "O101": 1.775}, "iao_charge": 1.35, "Al 2p shift, eV": {"HSE06": -0.06, "r²SCAN": -0.1, "PBEsol": -0.07}, "parts_of_PBEsol's_shift_eV": {"initial_state": -0.02, "final_state": -0.05}}, {"atom": "In25", "place": "0.6 Å into the amorphous Al₂O₃ from interface 1", "bonds_angstrom": {"O106": 2.138, "O225": 2.147, "O117": 2.16, "O122": 2.191, "O229": 2.22}, "iao_charge": 1.31, "In 3d shift, eV": {"HSE06": 0.11, "r²SCAN": 0.14, "PBEsol": 0.14}, "parts_of_PBEsol's_shift_eV": {"initial_state": -0.05, "final_state": 0.19}}, {"atom": "O259", "place": "0.9 Å into the amorphous Al₂O₃ from interface 1", "bonds_angstrom": {"Al168": 1.764, "Al180": 1.818, "Ga12": 1.961}, "bond_angles_degrees": [93, 100, 144], "iao_charge": -0.88, "O 1s shift, eV": {"HSE06": -0.55, "r²SCAN": -0.57, "PBEsol": -0.57}, "parts_of_PBEsol's_shift_eV": {"initial_state": -0.24, "final_state": -0.33}}, {"atom": "O205", "place": "3.0 Å into the amorphous Al₂O₃ from interface 1", "bonds_angstrom": {"Al183": 1.747, "Al154": 1.748, "Al171": 1.999}, "bond_angles_degrees": [97, 123, 135], "iao_charge": -0.9, "O 1s shift, eV": {"HSE06": -0.16, "r²SCAN": -0.15, "PBEsol": -0.17}, "parts_of_PBEsol's_shift_eV": {"initial_state": -0.22, "final_state": 0.05}}], "with_the_defect": [{"charge": "+2", "net_spin_moment_mu_B": 0, "place": "2.0 Å into the amorphous Al₂O₃ from interface 1", "new_bonds_angstrom": {"Zn44–O104": 2.26, "Al146–O213": 2.1, "Al178–O259": 1.81, "Al183–O228": 1.89, "Al190–O211": 1.91}, "broken_bonds_angstrom": {"Ga12–O259": 2.81, "Al145–O211": 2.91, "Al150–O199": 3.31, "Al159–O219": 2.87, "Al176–O228": 2.96}, "atoms_with_a_hole": [{"atom": "Al178", "which": "3.0 Å from the defect's centre", "place": "1.3 Å into the amorphous Al₂O₃ from interface 1", "bonds_angstrom": {"O264": 1.744, "O101": 1.774, "O262": 1.776, "O259": 1.807}, "iao_charge": 1.35, "Al 2p shift, eV": {"HSE06": 0.58, "r²SCAN": 0.52, "PBEsol": 0.52}, "parts_of_PBEsol's_shift_eV": {"initial_state": 0.57, "final_state": -0.05}, "change_eV": {"HSE06": 0.64, "r²SCAN": 0.63, "PBEsol": 0.59}, "parts_of_PBEsol's_change_eV": {"initial_state": 0.59, "final_state": 0.0}, "size_check_eV": 0.14}, {"atom": "In25", "which": "2.5 Å from the defect's centre", "place": "0.4 Å into the amorphous Al₂O₃ from interface 1", "bonds_angstrom": {"O106": 2.055, "O117": 2.09, "O229": 2.097, "O225": 2.123}, "iao_charge": 1.31, "In 3d shift, eV": {"HSE06": 0.67, "r²SCAN": 0.68, "PBEsol": 0.67}, "parts_of_PBEsol's_shift_eV": {"initial_state": 0.52, "final_state": 0.15}, "change_eV": {"HSE06": 0.57, "r²SCAN": 0.54, "PBEsol": 0.53}, "parts_of_PBEsol's_change_eV": {"initial_state": 0.57, "final_state": -0.04}, "size_check_eV": 0.16}, {"atom": "O259", "which": "4.7 Å from the defect's centre", "place": "1.2 Å into the amorphous Al₂O₃ from interface 1", "bonds_angstrom": {"Al168": 1.797, "Al178": 1.807, "Al180": 1.976}, "bond_angles_degrees": [116, 118, 125], "iao_charge": -0.89, "O 1s shift, eV": {"HSE06": 0.74, "r²SCAN": 0.7, "PBEsol": 0.65}, "parts_of_PBEsol's_shift_eV": {"initial_state": 0.84, "final_state": -0.19}, "change_eV": {"HSE06": 1.29, "r²SCAN": 1.27, "PBEsol": 1.22}, "parts_of_PBEsol's_change_eV": {"initial_state": 1.09, "final_state": 0.13}, "size_check_eV": 0.17}, {"atom": "O205", "which": "2.7 Å from the defect's centre", "place": "2.4 Å into the amorphous Al₂O₃ from interface 1", "bonds_angstrom": {"Al183": 1.761, "Al154": 1.812, "Al171": 1.891}, "bond_angles_degrees": [99, 99, 101], "iao_charge": -0.9, "O 1s shift, eV": {"HSE06": -0.03, "r²SCAN": -0.05, "PBEsol": -0.07}, "parts_of_PBEsol's_shift_eV": {"initial_state": 0.0, "final_state": -0.07}, "change_eV": {"HSE06": 0.13, "r²SCAN": 0.1, "PBEsol": 0.1}, "parts_of_PBEsol's_change_eV": {"initial_state": 0.21, "final_state": -0.11}, "size_check_eV": 0.12}], "near_atoms_angstrom": {"In25": [1.68, 0.84, -1.58], "Al183": [0.48, 1.65, 1.78], "O225": [1.63, -1.28, -1.41], "O199": [-1.09, 1.19, 2.08], "O205": [0.23, 2.69, 0.38], "O262": [-2.23, -1.52, 0.79], "O220": [1.51, 0.38, 2.35], "O106": [-0.01, 1.73, -2.32], "Al178": [-2.78, -0.79, -0.73], "O264": [-1.79, -1.14, -2.11], "O101": [-2.78, 0.99, -0.78], "O115": [0.36, -3.1, 0.14], "O229": [2.65, 1.65, 0.09], "Al146": [2.06, -2.36, 0.04], "Ga11": [-1.86, 1.49, -2.37], "Al157": [-1.29, -3.11, 0.73], "Al167": [1.61, -1.09, 3.31], "O259": [-4.31, -1.75, -0.79]}, "PBEsol's initial-state changes of the near atoms' lines, with no hole, eV": {"In25 3d": 0.57, "Al183 2p": 0.27, "O225 1s": 0.91, "O199 1s": -0.8, "O205 1s": 0.21, "O262 1s": 0.65, "O220 1s": 0.28, "O106 1s": 0.44, "Al178 2p": 0.59, "O264 1s": 0.37, "O101 1s": 0.45, "O115 1s": 0.27, "O229 1s": 0.58, "Al146 2p": 0.61, "Ga11 2p": 0.26, "Al157 2p": 0.41, "Al167 2p": 0.78}}, {"charge": "0", "net_spin_moment_mu_B": 0, "place": "2.0 Å into the amorphous Al₂O₃ from interface 1", "new_bonds_angstrom": {"In21–O72": 2.34, "In25–Al183": 2.68, "In37–O218": 2.44, "In39–O117": 2.14, "Zn44–O104": 2.15, "Al178–O259": 1.81}, "broken_bonds_angstrom": {"Ga12–O259": 2.61, "In22–O65": 2.98, "In25–O117": 3.55, "In25–O229": 2.58, "In37–O100": 2.64, "In39–O72": 3.09}, "atoms_with_a_hole": [{"atom": "Al178", "which": "3.1 Å from the defect's centre", "place": "1.2 Å into the amorphous Al₂O₃ from interface 1", "bonds_angstrom": {"O262": 1.758, "O264": 1.762, "O101": 1.779, "O259": 1.811}, "iao_charge": 1.34, "Al 2p shift, eV": {"HSE06": 0.27, "r²SCAN": 0.22, "PBEsol": 0.24}, "parts_of_PBEsol's_shift_eV": {"initial_state": 0.32, "final_state": -0.08}, "change_eV": {"HSE06": 0.34, "r²SCAN": 0.33, "PBEsol": 0.31}, "parts_of_PBEsol's_change_eV": {"initial_state": 0.34, "final_state": -0.03}, "size_check_eV": 0.02}, {"atom": "In25", "which": "1.3 Å from the defect's centre", "place": "1.1 Å into the amorphous Al₂O₃ from interface 1", "bonds_angstrom": {"O106": 2.153, "O225": 2.183, "Al183": 2.679}, "bond_angles_degrees": [113, 116, 127], "iao_charge": 0.78, "In 3d shift, eV": {"HSE06": -0.02, "r²SCAN": 0.01, "PBEsol": 0.04}, "parts_of_PBEsol's_shift_eV": {"initial_state": 0.1, "final_state": -0.06}, "change_eV": {"HSE06": -0.13, "r²SCAN": -0.13, "PBEsol": -0.09}, "parts_of_PBEsol's_change_eV": {"initial_state": 0.15, "final_state": -0.24}, "size_check_eV": -0.08}, {"atom": "O259", "which": "4.8 Å from the defect's centre", "place": "1.0 Å into the amorphous Al₂O₃ from interface 1", "bonds_angstrom": {"Al168": 1.809, "Al178": 1.811, "Al180": 1.978}, "bond_angles_degrees": [115, 116, 125], "iao_charge": -0.88, "O 1s shift, eV": {"HSE06": 0.41, "r²SCAN": 0.37, "PBEsol": 0.33}, "parts_of_PBEsol's_shift_eV": {"initial_state": 0.58, "final_state": -0.25}, "change_eV": {"HSE06": 0.96, "r²SCAN": 0.95, "PBEsol": 0.91}, "parts_of_PBEsol's_change_eV": {"initial_state": 0.82, "final_state": 0.09}, "size_check_eV": 0.06}, {"atom": "O205", "which": "2.8 Å from the defect's centre", "place": "3.1 Å into the amorphous Al₂O₃ from interface 1", "bonds_angstrom": {"Al183": 1.747, "Al154": 1.762, "Al171": 2.019}, "bond_angles_degrees": [97, 121, 136], "iao_charge": -0.9, "O 1s shift, eV": {"HSE06": -0.15, "r²SCAN": -0.13, "PBEsol": -0.12}, "parts_of_PBEsol's_shift_eV": {"initial_state": 0.11, "final_state": -0.23}, "change_eV": {"HSE06": 0.01, "r²SCAN": 0.02, "PBEsol": 0.06}, "parts_of_PBEsol's_change_eV": {"initial_state": 0.33, "final_state": -0.27}, "size_check_eV": -0.07}], "near_atoms_angstrom": {"In25": [0.89, 0.47, -0.88], "Al183": [0.1, 0.91, 1.65], "O225": [1.68, -1.39, -1.7], "O205": [0.22, 2.55, 1.06], "O199": [-1.31, 0.24, 2.43], "O262": [-2.27, -1.53, 0.63], "O106": [0.01, 1.76, -2.36], "O101": [-2.72, 0.99, -0.89], "Al178": [-2.82, -0.79, -0.86], "O220": [1.52, 0.58, 2.61], "O264": [-1.79, -1.18, -2.24], "O115": [0.43, -3.07, 0.13], "Al146": [2.07, -2.37, -0.25], "O229": [2.78, 1.66, 0.42], "Al157": [-1.24, -3.02, 0.73], "Ga11": [-1.85, 1.54, -2.48], "O270": [-1.05, -2.77, 2.5], "O259": [-4.36, -1.74, -0.98]}, "PBEsol's initial-state changes of the near atoms' lines, with no hole, eV": {"In25 3d": 0.15, "Al183 2p": 0.53, "O225 1s": 0.27, "O205 1s": 0.33, "O199 1s": 0.11, "O262 1s": 0.04, "O106 1s": 0.25, "O101 1s": 0.1, "Al178 2p": 0.34, "O220 1s": 0.0, "O264 1s": 0.22, "O115 1s": 0.19, "Al146 2p": 0.25, "O229 1s": -0.6, "Al157 2p": 0.11, "Ga11 2p": 0.01, "O270 1s": 0.02}}], "agreement_of_the_functionals_on_the_changes": {"margin": 0.1, "all methods": {"on_each_atom's_sign": {"agree": 5, "disagree": 0, "too_close_to_tell": 3}, "on_each_pair's_order": {"agree": 26, "disagree": 0, "too_close_to_tell": 2}}, "r²SCAN against HSE06": {"on_each_atom's_sign": {"agree": 6, "disagree": 0, "too_close_to_tell": 2}, "on_each_pair's_order": {"agree": 26, "disagree": 0, "too_close_to_tell": 2}, "mean_difference": -0.0125, "mean_absolute_difference_as_percent_of_the_mean_size": 2.9, "mean_absolute_difference_in_changes_between_atoms_as_percent_of_their_mean_size": 2.8}, "PBEsol against HSE06": {"on_each_atom's_sign": {"agree": 5, "disagree": 0, "too_close_to_tell": 3}, "on_each_pair's_order": {"agree": 26, "disagree": 0, "too_close_to_tell": 2}, "mean_difference": -0.0225, "mean_absolute_difference_as_percent_of_the_mean_size": 8.8, "mean_absolute_difference_in_changes_between_atoms_as_percent_of_their_mean_size": 8.3}}, "median minutes for one hole on 32 CPUs, with each functional starting from the last one's orbitals": {"PBEsol": 7.0, "r²SCAN": 5.6, "HSE06": 58.7}, "run_times": ["single points of the ground state in VASP, in PBEsol, then r²SCAN, then HSE06, 3 runs (269 to 270 atoms): 5,362 to 6,408 s each on 32 vCPUs (AMD EPYC, Intel Xeon).", "single points with a core hole in VASP, in PBEsol, then r²SCAN, then HSE06, 24 runs (269 to 270 atoms): 3,153 to 8,145 s each on 32 vCPUs (AMD EPYC, Intel Xeon)."]}